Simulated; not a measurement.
{"formula": "RbF", "space_group": "Fm-3m", "property": "relaxed structure and ground state", "method": {"name": "r²SCAN", "program": "VASP 6.6.1", "in_general": "The crystal is relaxed with density functional theory in VASP, a plane-wave PAW code, using r²SCAN, a meta-GGA functional, with spin. DFT starts from a learned potential's guess (PET-MAD or PET-OMat) where that lies near the starting structure, and from the starting structure too where the guess goes far. A few collinear magnetic orders are tried wherever a moment survives, and the relaxation keeps the starting symmetry unless such an order lowers it. All this is at 0 K, for perfectly ordered crystals, without zero-point energy, spin–orbit coupling, a Hubbard U or long-range dispersion forces. VASP gives the energies, forces and stresses, and our own optimiser moves the atoms and the cell, with the stress corrected for the finite cutoff."}, "values": {"volume_Å3_per_atom": 22.43, "density_g_per_cm3": 3.87, "formation_energy_eV_per_atom": -2.878, "cohesive_energy_eV_per_atom": 3.67, "band_gap_eV": 6.36, "least_direct_gap_eV": 6.47, "magnetic_order": "none"}, "structure": {"cell": {"a": 5.64}, "sites": [["Rb", "4a", 0, 0, 0], ["F", "4b", 0.5, 0.5, 0.5]], "relaxed_in": "r²SCAN", "starting_structure": "a measured one from the Crystallography Open Database", "before_relaxation": {"space_group": "Fm-3m", "cell": {"a": 5.64}, "sites": [["Rb", "4a", 0, 0, 0], ["F", "4b", 0.5, 0.5, 0.5]]}}, "measured": ["Measured at an unlisted temperature: a = 5.640 Å (Wyckoff, Crystal Structures, volume 1, 1963; COD 9008708). The relaxed volume is the same."], "notes_on_the_results": {"notes": ["Relaxed RbF: space group Fm-3m, 2 atoms in the primitive cell, 22.43 Å³ per atom, 3.87 g/cm³", "Neighbours: Rb has 6 F at 2.82 Å [RbF₆ octahedron]. F has 6 Rb at 2.82 Å. The shortest Rb–Rb distance is 3.99 Å.", "Formation energy: −2.878 eV per atom, from bcc Rb (space group Im-3m) and F₂ molecules.", "Cohesive energy: 3.67 eV per atom, from free atoms. The elements' own are Rb 0.75, F 0.84.", "Magnetism: no moments survive from a start with parallel spins.", "Band gap (r²SCAN): 6.36 eV, indirect, from X to Γ. The least direct gap is 6.47 eV, at Γ."]}, "run_times": {"this_calculation": ["VASP, r²SCAN single point, 2 runs (2 atoms): 18 s (432 k-points) and 74 s (5×5×5 k-mesh, spin-polarised, light settings) on 4 vCPUs (AMD EPYC).", "The learned potential PET-OMat, finite-difference Hessian to precondition DFT's relaxation (2 atoms): 8 s on 4 vCPUs (AMD EPYC).", "VASP, r²SCAN relaxation (2 atoms, 5×5×5 k-mesh, 3 steps): 49 s on 4 vCPUs (AMD EPYC).", "VASP, r²SCAN single point with band energies (2 atoms, 6×6×6 k-mesh, bands at 80 k-points): 37 s on 4 vCPUs (AMD EPYC).", "Together these used 12 vCPU-minutes."]}}